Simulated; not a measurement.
{"title": "First ligand exchange, on chlorinated α-Al₂O₃(0001), with 5.1 terminal Cl and 5.1 bridging OH per nm²: AlMe₂(OiPr) monomer binds at O–H and loses Me as CH₄", "sort": "first ligand exchange", "process": "Steps of this sort occur in a precursor's half-cycle of atomic layer deposition. These molecules and this surface are one of many combinations that were calculated for comparison, and need not be a working process.", "equation": "O–H* + AlMe₂(OiPr) → O–AlMe(OiPr)* + CH₄", "notation": "A star marks what is bound to the surface. Me is methyl and OiPr is isopropoxo. AlMe₂(OiPr) arrives as a monomer. Such compounds can form dimers or chains, and the energies leave out what it takes to part those.", "surface": "chlorinated α-Al₂O₃(0001), with 5.1 terminal Cl and 5.1 bridging OH per nm²", "molecules": ["AlMe₂(OiPr), isopropoxodimethylaluminium (DMAI)", "CH₄, methane"], "series": [{"series": "on several surfaces: AlMe₂(OiPr) monomer binds at X–H and loses Me as CH₄", "what_changes": "the surface", "here": "chlorinated α-Al₂O₃(0001), with 5.1 terminal Cl and 5.1 bridging OH per nm²"}, {"series": "on chlorinated α-Al₂O₃(0001), with 5.1 terminal Cl and 5.1 bridging OH per nm²: a precursor of Al binds at O–H and loses Me as CH₄", "what_changes": "the rest of the precursor", "here": "AlMe₂(OiPr) monomer"}], "method": {"slab": "The slab was cut from the bulk crystal, with 4 Al–O₃–Al layers, of which the lowest is held. One HCl was split at each outer Al. Its back has the same ending, which is held too. The cell has r²SCAN+rVV10's own lattice constants. For this record DFT relaxed all but the 49 held atoms of the slab's 168 (Al₅₆H₁₄O₈₄Cl₁₄), in a periodic cell of 12.58 by 12.58 Å at 120° (1.37 nm²) that is 30 Å high.", "dft": "Plane-wave PAW DFT in our DFT code, with a cutoff of 540 eV (around which the plane waves fade out), the Γ point alone, Gaussian smearing of 0.01 eV and a dipole correction. Each gas is one molecule in a box, at the same cutoff. Structures were converged on r²SCAN+rVV10's own forces, to 0.03 eV/Å unless a doubt says otherwise, by our optimiser, in which a learned potential only chooses the next point. Each energy is then a single point with a search for lower electronic states, magnetic ones included. The values in HSE06-D3(BJ), rev-vdW-DF2, RPBE and ωB97M-V are such single points on r²SCAN+rVV10's structures, and not those methods' own minima or saddles. RPBE has no dispersion term, so can put a state that dispersion binds, as it does a large adsorbed molecule, far too high.", "search": "Paths were searched with the potential PET-MAD (PET-MAD-S 1.6, learned from r²SCAN without spin), with D3(BJ) added. From 12 choices of reacting atoms it relaxed 288 poses with the bonds half made, tried to climb from 34 of them to saddles, and drove the bonds from 20 other starts, and found 27 paths, repeats included. The choices were of these sorts: at an OH bonded to three Al, with that group's own hydrogen; at an O atom bonded to three Al, with the proton of a neighbour, an OH bonded to three Al; at an OH bonded to three Al, with that group's own hydrogen, from a start that also touches an O atom bonded to three Al. A second learned potential made 176 further searches for saddles and relaxed 200 poses of the adsorbed gas. 5 of the lowest paths were then tried in DFT. The record gives one that runs downhill from the gas if there is one, and otherwise the lowest, preferring those without side reactions. Each saddle has a negative curvature in DFT, and was followed down on both sides. A lower path, or another reaction altogether, may exist. Any barrier between the gas and the path's start wasn't searched for in DFT.", "zero_point_terms": "They are harmonic, from the vibrations of 18 atoms at and around the reacting bonds, with all the others held. Each is for r²SCAN+rVV10's own states, and needn't suit a method whose value is between others. None is given for a value whose free molecule isn't wholly among those atoms.", "warnings": "The optimiser's points go through the program's interface for dynamics, which can warn of a trajectory's energy whenever the search jumps to an unrelated structure. A real change of electronic state at a given structure shows against its single point, and is then listed as a doubt."}, "known_errors": ["This sort of step missed our check against measurements. Against 4 measured apparent activation energies, of silanes with silica's OH and of water with Al–CH₃, with zero-point terms added, r²SCAN+rVV10 was off by 0.27 eV on average (31% of their mean size), and too low in 2. On the same structures the error was 0.26 eV (30%) in HSE06-D3(BJ), 0.28 eV (33%) in rev-vdW-DF2, 0.48 eV (56%) in RPBE. Of 5 differences over 0.3 eV between those cases, r²SCAN+rVV10 had the right sign in 3, and was off by 0.45 eV (55%) on average. One reference was measured in supercritical CO₂, and one is our slope through two measured rates. No barrier of a metal precursor, or on a nitride, was checked. As a rough test of energies, one molecule's ligand exchanges in r²SCAN+rVV10 released this share of a whole cycle's measured heat, which includes the film's condensation: 72% for Al₂O₃.", "In 97 random steps of this kind, searched with one potential, a second search with twice the tries found a path more than 0.1 eV lower, or one with no barrier, in 16, where barriers averaged 0.9 eV. Three slower ones hadn't ended, and neither search can find a mechanism that wasn't among its routes.", "On our structures, mostly of non-metals, VASP's single points repeated 133 of r²SCAN+rVV10's barriers to 0.008 eV on average (1% of their mean size), and 159 reaction energies to 0.012 eV (1%). A finer k-mesh moved such values by under 0.01 eV on average (under 1%), and by 0.17 eV at most.", "Energies are electronic ones, extrapolated to no smearing, with no zero-point, thermal or entropy terms and no spin–orbit coupling. They hold for this slab and coverage, and the slab's size wasn't varied for this case."], "reacting_bonds": {"site_and_mechanism": "at an O atom bonded to three Al, with the proton of a neighbour, an OH bonded to three Al", "bonds_to_form": ["H158–C174", "Al169–O137"], "bonds_to_break": ["O141–H158", "Al169–C174"]}, "outcome": "Two saddles were found on the path.", "values": [{"quantity": "barrier", "definition": "The energy of saddle 2 less that of the path's start. It's the path's largest rise from a minimum to a later saddle.", "eV": {"r²SCAN+rVV10": 1.21, "HSE06-D3(BJ)": 1.2, "rev-vdW-DF2": 1.22, "RPBE": 2.0, "ωB97M-V": 1.25}, "agreement": "The slab's 4 methods with dispersion span 0.05 eV, or 4% of r²SCAN+rVV10's value.", "zero_point_term_to_add_eV": {"r²SCAN+rVV10": -0.08}}, {"quantity": "saddle's energy from the gas", "definition": "The energy of saddle 2 less that of the reactants apart. It's negative where the saddle lies below the gas's level.", "eV": {"r²SCAN+rVV10": -0.18, "HSE06-D3(BJ)": -0.23, "rev-vdW-DF2": 0.08, "RPBE": 2.7, "ωB97M-V": -0.21}, "agreement": "The slab's 4 methods with dispersion disagree on the sign, and span 0.31 eV, or 172% of r²SCAN+rVV10's value. RPBE, without dispersion, has the opposite sign to r²SCAN+rVV10."}, {"quantity": "reverse barrier", "definition": "The energy of saddle 2 less that of the path's end. It's the largest such rise on the way back from the path's end.", "eV": {"r²SCAN+rVV10": 2.26, "HSE06-D3(BJ)": 2.29, "rev-vdW-DF2": 2.23, "RPBE": 2.95, "ωB97M-V": 2.37}, "agreement": "The slab's 4 methods with dispersion span 0.14 eV, or 6% of r²SCAN+rVV10's value.", "zero_point_term_to_add_eV": {"r²SCAN+rVV10": -0.08}}, {"quantity": "largest rise", "definition": "Each method's own largest rise from one state to a later one, between the reactants and the products, among the states that it calculated. In r²SCAN+rVV10 it's from the path's start to saddle 2.", "eV": {"r²SCAN+rVV10": 1.21, "HSE06-D3(BJ)": 1.2, "rev-vdW-DF2": 1.22, "RPBE": 2.7, "ωB97M-V": 1.25}, "agreement": "The slab's 4 methods with dispersion span 0.05 eV, or 4% of r²SCAN+rVV10's value.", "zero_point_term_to_add_eV": {"r²SCAN+rVV10": -0.08}}, {"quantity": "adsorption energy", "definition": "The energy of the path's start less that of the reactants apart. It's negative where the gas binds. The value includes a change of the surface's own, in which Al154–Cl163 parted. Only places near the reacting sites were searched.", "eV": {"r²SCAN+rVV10": -1.4, "HSE06-D3(BJ)": -1.43, "rev-vdW-DF2": -1.14, "RPBE": 0.7, "ωB97M-V": -1.47}, "agreement": "The slab's 4 methods with dispersion agree on the sign, and span 0.33 eV, or 24% of r²SCAN+rVV10's value. RPBE, without dispersion, has the opposite sign to r²SCAN+rVV10."}, {"quantity": "reaction energy", "definition": "The energy of the products apart less that of the reactants apart. It's negative where the step releases energy. The surface after was relaxed from this path's end, and may not be in its lowest form.", "eV": {"r²SCAN+rVV10": -2.35, "HSE06-D3(BJ)": -2.4, "rev-vdW-DF2": -2.06, "RPBE": -0.31, "ωB97M-V": -2.48}, "agreement": "The slab's 4 methods with dispersion agree on the sign, and span 0.42 eV, or 18% of r²SCAN+rVV10's value. RPBE, without dispersion, has the same sign as r²SCAN+rVV10."}, {"quantity": "reaction energy to the lowest product found", "definition": "The same equation's energy, to the lowest product of a separate search over sites and conformers, which a learned potential proposed and DFT relaxed. No path to that product was calculated. This case's series take this value. Its route or site, before it relaxed: at an OH bonded to three Al, with that group's own hydrogen, from a start that also touches an O atom bonded to three Al. In it O128 is bonded to Al152, Al169, Al123 and Al115; O141 is bonded to Al151, Al122, Al115 and Al169; Al169 is bonded to O181, O137, O128, C170 and O141.", "eV": {"r²SCAN+rVV10": -2.8, "HSE06-D3(BJ)": -2.87, "rev-vdW-DF2": -2.52, "RPBE": -0.54, "ωB97M-V": -2.87}, "agreement": "The slab's 4 methods with dispersion agree on the sign, and span 0.35 eV, or 13% of r²SCAN+rVV10's value. RPBE, without dispersion, has the same sign as r²SCAN+rVV10."}, {"quantity": "reaction energy before anything leaves", "definition": "The energy of the path's end less that of the reactants apart.", "eV": {"r²SCAN+rVV10": -2.45, "HSE06-D3(BJ)": -2.51, "rev-vdW-DF2": -2.15, "RPBE": -0.25, "ωB97M-V": -2.58}, "agreement": "The slab's 4 methods with dispersion agree on the sign, and span 0.43 eV, or 18% of r²SCAN+rVV10's value. RPBE, without dispersion, has the same sign as r²SCAN+rVV10."}, {"quantity": "desorption energy of what leaves", "definition": "The energy of the products apart less that of the path's end. It includes the surface's relaxation afterwards, and no barrier to it was searched for.", "eV": {"r²SCAN+rVV10": 0.1, "HSE06-D3(BJ)": 0.11, "rev-vdW-DF2": 0.09, "RPBE": -0.05, "ωB97M-V": 0.1}, "agreement": "The slab's 4 methods with dispersion agree on the sign, and span 0.02 eV. RPBE, without dispersion, has the opposite sign to r²SCAN+rVV10.", "zero_point_term_to_add_eV": {"r²SCAN+rVV10": -0.02}}], "rate_constants": {"about": "log₁₀ of rates in s⁻¹ over one saddle at one site, by harmonic transition-state theory. Each takes its method's energies, and r²SCAN+rVV10's quantum vibrations of the atoms that the zero-point terms cover, with those under 50 cm⁻¹ raised to that. The spread is that of the methods with dispersion. It isn't the whole error, since tunnelling, other paths, anharmonic motion and the other atoms' entropy are left out. None is given where a barrier is too low for the theory, or from a molecule that the method binds by under 3kT. They haven't been checked against measurements, and aren't rates of growth or etching.", "tables": [{"of": "From the path's start over saddle 2. The molecule can desorb instead, so this doesn't rank gases by how readily they react.", "rates": [{"celsius": 100, "log10_per_second": {"r²SCAN+rVV10": -3.4, "HSE06-D3(BJ)": -3.3, "rev-vdW-DF2": -3.6, "RPBE": null, "ωB97M-V": -4.0}, "spread_in_decades": 0.7}, {"celsius": 200, "log10_per_second": {"r²SCAN+rVV10": -0.2, "HSE06-D3(BJ)": -0.2, "rev-vdW-DF2": -0.4, "RPBE": null, "ωB97M-V": -0.7}, "spread_in_decades": 0.5}, {"celsius": 300, "log10_per_second": {"r²SCAN+rVV10": 1.8, "HSE06-D3(BJ)": 1.9, "rev-vdW-DF2": 1.7, "RPBE": null, "ωB97M-V": 1.4}, "spread_in_decades": 0.5}, {"celsius": 400, "log10_per_second": {"r²SCAN+rVV10": 3.3, "HSE06-D3(BJ)": 3.3, "rev-vdW-DF2": 3.2, "RPBE": null, "ωB97M-V": 2.9}, "spread_in_decades": 0.4}]}]}, "states": {"about": "All of these are r²SCAN+rVV10's, unless a key names another method. An atom's number is its place in the cell, and a bonded neighbour is any atom within about 1.3 times the sum of the covalent radii, which at a saddle can be a mere contact. Energies count from the surface before the step, with any arriving gas far away. An imaginary wavenumber is from DFT's curvature along a direction that the optimiser's model gave, so its size is a lower limit. Stiff vibrations are the harmonic ones above 1300 cm⁻¹, of the atoms around the reacting bonds alone. A slab's gap and edges are those of the whole thin slab at its k-points, surface states and underside included, so they aren't the material's own. Where a molecule has no bound empty level, its LUMO is a state of its box. The dipole is the whole cell's, and is positive where its positive end is on top.", "in_order": [{"state": "the surface before the step", "is": "a minimum", "lengths_Å": {"O141–H158": 0.97}, "stiff_vibrations_per_cm": [3627], "bonded_neighbours_Å": {"O137": "Al154 1.74, Al121 1.78, Al115 1.88", "O141": "H158 0.97, Al151 1.84, Al122 1.93, Al115 2.12", "H158": "O141 0.97"}, "bader_charges_e": {"O137": -1.72, "O141": -1.52, "H158": 0.62}, "gap_eV": {"r²SCAN+rVV10": 5.96, "HSE06-D3(BJ)": 6.88}, "band_edges_from_the_vacuum_eV": {"r²SCAN+rVV10": {"highest_filled": -8.77, "lowest_empty": -2.81}, "HSE06-D3(BJ)": {"highest_filled": -9.45, "lowest_empty": -2.58}}, "dipole_e_Å": -0.01}, {"state": "the arriving gas", "is": "a molecule of AlC₅H₁₃O", "lengths_Å": {"Al169–C174": 1.95}, "bonded_neighbours_Å": {"Al169": "O181 1.70, C170 1.94, C174 1.95", "C174": "H175 1.09, H177 1.09, H176 1.09, Al169 1.95"}, "bader_charges_e": {"Al169": 2.4, "C174": -0.75}, "homo_lumo_gap_eV": {"r²SCAN+rVV10": 5.97, "HSE06-D3(BJ)": 6.39}}, {"state": "the path's start", "is": "a minimum", "energy_eV": -1.4, "lengths_Å": {"H158–C174": 4.81, "Al169–O137": 4.32, "O141–H158": 0.97, "Al169–C174": 1.95}, "bonded_neighbours_Å": {"O137": "Al154 1.74, Al121 1.79, Al115 1.92", "O141": "H158 0.97, Al151 1.84, Al122 1.94, Al115 2.11", "H158": "O141 0.97", "Al169": "O181 1.93, C174 1.95, C170 1.96, Cl163 2.22", "C174": "H177 1.09, H176 1.09, H175 1.10, Al169 1.95"}, "bader_charges_e": {"O137": -1.71, "O141": -1.52, "H158": 0.62, "Al169": 2.43, "C174": -0.74, "sum over the atoms from the gas": 0.01}, "gap_eV": {"r²SCAN+rVV10": 4.36, "HSE06-D3(BJ)": 5.22}, "dipole_e_Å": 0.41, "other_bonds_since_the_reactants": "Al154–O181 and Cl163–Al169 formed, and Al154–Cl163 parted"}, {"state": "saddle 1", "is": "a saddle", "energy_eV": -0.19, "lengths_Å": {"H158–C174": 1.78, "Al169–O137": 2.36, "O141–H158": 1.01, "Al169–C174": 2.0}, "angles_deg": {"O141–H158–C174": 156, "Al169–C174–H158": 79, "C174–Al169–O137": 114}, "imaginary_wavenumber_per_cm": 82, "bonded_neighbours_Å": {"O137": "Al154 1.82, Al121 1.85, Al115 2.10, Al169 2.36", "O141": "H158 1.01, Al151 1.85, Al122 1.92, Al115 2.09", "H158": "O141 1.01", "Al169": "O181 1.78, O137 2.36, C170 1.94, C174 2.00", "C174": "H176 1.09, H177 1.09, H175 1.10, Al169 2.00"}, "bader_charges_e": {"O137": -1.72, "O141": -1.56, "H158": 0.59, "Al169": 2.41, "C174": -0.81}, "gap_eV": {"r²SCAN+rVV10": 5.21, "HSE06-D3(BJ)": 6.04}, "dipole_e_Å": 0.71, "other_bonds_since_the_reactants": "Al154–O181 formed"}, {"state": "intermediate 1", "is": "a minimum", "energy_eV": -0.23, "lengths_Å": {"H158–C174": 1.71, "Al169–O137": 2.01, "O141–H158": 1.03, "Al169–C174": 2.02}, "other_bonds_since_the_reactants": "Al154–O181 formed, and Al115–O137 parted"}, {"state": "saddle 2", "is": "a saddle", "energy_eV": -0.18, "lengths_Å": {"H158–C174": 1.47, "Al169–O137": 1.94, "O141–H158": 1.17, "Al169–C174": 2.06}, "angles_deg": {"O141–H158–C174": 162, "Al169–C174–H158": 73, "C174–Al169–O137": 121}, "imaginary_wavenumber_per_cm": 767, "bonded_neighbours_Å": {"O137": "Al154 1.86, Al121 1.88, Al169 1.94, Al115 2.28", "O141": "H158 1.17, Al151 1.83, Al122 1.90, Al115 2.03", "H158": "O141 1.17", "Al169": "O181 1.79, O137 1.94, C170 1.94, C174 2.06", "C174": "H176 1.09, H177 1.09, H175 1.10, Al169 2.06"}, "bader_charges_e": {"O137": -1.73, "O141": -1.59, "H158": 0.48, "Al169": 2.45, "C174": -0.78}, "gap_eV": {"r²SCAN+rVV10": 5.38, "HSE06-D3(BJ)": 6.24}, "dipole_e_Å": 0.67, "other_bonds_since_the_reactants": "Al154–O181 formed, and Al115–O137 parted"}, {"state": "the path's end", "is": "a minimum", "energy_eV": -2.45, "lengths_Å": {"H158–C174": 1.09, "Al169–O137": 1.94, "O141–H158": 5.21, "Al169–C174": 5.7}, "bonded_neighbours_Å": {"O137": "Al154 1.79, Al121 1.89, Al169 1.94, Al115 2.24", "O141": "Al151 1.76, Al122 1.82, Al115 1.88", "H158": "C174 1.09", "Al169": "O181 1.83, O137 1.94, C170 1.92, Cl163 2.16", "C174": "H158 1.09, H176 1.09, H177 1.09, H175 1.09"}, "bader_charges_e": {"O137": -1.74, "O141": -1.72, "H158": 0.01, "Al169": 2.45, "C174": 0.01}, "gap_eV": {"r²SCAN+rVV10": 5.55, "HSE06-D3(BJ)": 6.4}, "dipole_e_Å": 0.67, "other_bonds_since_the_reactants": "Al154–O181 and Cl163–Al169 formed, and Al154–Cl163 parted"}, {"state": "the surface after the step", "is": "a minimum", "lengths_Å": {"Al169–O137": 1.94}, "stiff_vibrations_per_cm": [1436, 1447, 3039, 3115, 3142], "bonded_neighbours_Å": {"O137": "Al154 1.79, Al121 1.89, Al169 1.94, Al115 2.25", "O141": "Al151 1.76, Al122 1.82, Al115 1.88", "Al169": "O181 1.83, O137 1.94, C170 1.92, Cl163 2.16"}, "bader_charges_e": {"O137": -1.74, "O141": -1.72, "Al169": 2.45}, "gap_eV": {"r²SCAN+rVV10": 5.54, "HSE06-D3(BJ)": 6.39}, "band_edges_from_the_vacuum_eV": {"r²SCAN+rVV10": {"highest_filled": -7.47, "lowest_empty": -1.93}, "HSE06-D3(BJ)": {"highest_filled": -8.08, "lowest_empty": -1.69}}, "dipole_e_Å": 0.69, "other_bonds_since_the_reactants": "Al154–O181 and Cl163–Al169 formed, and Al154–Cl163 parted"}, {"state": "the leaving gas", "is": "a molecule of CH₄", "lengths_Å": {"H158–C174": 1.09}, "bonded_neighbours_Å": {"H158": "C174 1.09", "C174": "H158 1.09, H176 1.09, H175 1.09, H177 1.09"}, "bader_charges_e": {"H158": -0.01, "C174": 0.02}, "homo_lumo_gap_eV": {"r²SCAN+rVV10": 9.74, "HSE06-D3(BJ)": 10.18}}]}, "structures": {"about": "Positions in Å of the reacting groups and the atoms that hold them, with the vacuum along +z. The slab is periodic in its plane, so two bonded atoms may be printed a cell apart. The minima and saddles are r²SCAN+rVV10's.", "the path's start": "Al115 7.15 -1.03 14.03; Al121 8.14 1.49 14.36; Al122 9.03 -3.20 14.32; O137 6.99 0.44 15.25; O141 8.67 -1.61 15.37; Al151 10.05 -0.49 15.88; Al154 5.54 1.06 15.99; H158 8.15 -1.76 16.18; Cl163 6.75 3.51 17.91; Al169 6.07 1.85 19.23; C170 4.68 2.71 20.30; H171 5.18 3.49 20.89; H172 4.16 2.07 21.02; H173 3.92 3.24 19.71; C174 7.61 1.01 20.07; H175 7.37 0.69 21.08; H176 8.44 1.72 20.14; H177 7.99 0.14 19.53; C178 3.09 0.37 18.43; C179 4.46 -0.26 18.29; C180 4.96 -0.83 19.60; O181 5.38 0.80 17.77; H182 2.42 -0.29 18.98; H183 2.61 0.60 17.48; H184 3.18 1.31 18.98; H185 4.49 -1.07 17.56; H186 6.00 -1.16 19.53; H187 4.86 -0.12 20.42; H188 4.34 -1.69 19.83", "saddle 1": "Al115 7.18 -1.06 14.07; Al121 8.12 1.49 14.41; Al122 9.05 -3.20 14.34; O137 7.06 0.46 15.51; O141 8.76 -1.58 15.33; Al151 10.15 -0.46 15.84; Al154 5.49 1.17 16.12; H158 8.31 -1.77 16.22; Cl163 5.97 2.75 17.69; Al169 7.32 -0.21 17.76; C170 8.12 0.95 19.09; H171 8.70 1.79 18.69; H172 8.80 0.36 19.71; H173 7.35 1.39 19.71; C174 8.24 -1.97 17.99; H175 7.69 -2.19 18.92; H176 9.26 -1.75 18.29; H177 8.28 -2.95 17.51; C178 3.46 0.57 18.56; C179 4.51 -0.51 18.45; C180 5.09 -0.85 19.81; O181 5.56 -0.10 17.51; H182 2.61 0.21 19.14; H183 3.05 0.88 17.59; H184 3.86 1.47 19.04; H185 4.08 -1.42 18.02; H186 5.83 -1.65 19.74; H187 5.53 0.03 20.28; H188 4.29 -1.21 20.45", "saddle 2": "Al115 7.21 -1.11 14.04; Al121 8.11 1.50 14.43; Al122 9.05 -3.18 14.36; O137 7.04 0.52 15.63; O141 8.73 -1.57 15.31; Al151 10.13 -0.50 15.81; Al154 5.40 1.24 16.15; H158 8.28 -1.70 16.39; Cl163 5.82 2.84 17.70; Al169 7.30 -0.09 17.45; C170 8.23 1.02 18.75; H171 8.92 1.75 18.32; H172 8.83 0.41 19.43; H173 7.51 1.59 19.33; C174 8.16 -1.93 17.83; H175 7.40 -1.99 18.62; H176 9.10 -1.65 18.31; H177 8.29 -2.98 17.55; C178 3.41 0.54 18.61; C179 4.61 -0.38 18.63; C180 5.32 -0.30 19.97; O181 5.51 -0.05 17.52; H182 2.68 0.21 19.34; H183 2.87 0.54 17.65; H184 3.69 1.57 18.83; H185 4.30 -1.41 18.44; H186 6.20 -0.94 20.01; H187 5.61 0.73 20.20; H188 4.63 -0.65 20.75", "the path's end": "Al115 7.25 -1.13 14.09; Al121 8.14 1.51 14.38; Al122 9.04 -3.14 14.39; O137 7.03 0.55 15.57; O141 8.67 -1.57 15.24; Al151 10.02 -0.58 15.78; Al154 5.37 1.11 15.87; H158 8.59 -3.93 19.88; Cl163 8.07 2.18 18.12; Al169 7.32 0.27 17.46; C170 7.84 -1.22 18.57; H171 8.47 -0.79 19.35; H172 8.40 -2.03 18.12; H173 6.96 -1.65 19.04; C174 8.90 -3.97 20.92; H175 8.15 -3.50 21.55; H176 9.85 -3.46 21.03; H177 9.02 -5.02 21.22; C178 3.42 1.26 18.55; C179 4.69 0.50 18.77; C180 5.44 0.99 19.99; O181 5.53 0.66 17.56; H182 2.75 1.14 19.40; H183 2.85 0.89 17.68; H184 3.63 2.32 18.42; H185 4.50 -0.58 18.84; H186 6.38 0.46 20.14; H187 5.64 2.06 19.92; H188 4.81 0.80 20.87"}, "run_times": ["search for the step's paths with the learned potential PET-MAD and D3(BJ) (188 atoms): 9,168 s on 16 vCPUs (AMD EPYC).", "first guesses at the step's saddles with the learned potential PET-MAD and D3(BJ) (188 atoms): 855 s on 16 vCPUs (AMD EPYC).", "searches for saddles and their ends with a learned potential, and not DFT, 3 runs (188 atoms): 37 to 602 s each on one shared H100.", "turning groups about their bonds, with no energies: 7 s on 4 vCPUs (Intel Xeon).", "relaxations with a learned potential, and not DFT, 2 runs (183 to 188 atoms): 52 s each on one shared H100.", "checks of the proposed structures with the learned potential PET-MAD and D3(BJ), 2 runs (188 atoms): 58 to 822 s each on 8 vCPUs (AMD EPYC, Intel Xeon).", "r²SCAN+rVV10 relaxation in our DFT code, with the learned potential PET-MAD choosing the steps, 10 runs (168 to 188 atoms): 51 to 169 s each on 16 vCPUs (AMD EPYC, Intel Xeon).", "r²SCAN+rVV10 single point in our DFT code, with a search for lower electronic states, 15 runs (168 to 188 atoms): 72 to 232 s each on 16 vCPUs (AMD EPYC, Intel Xeon, Intel Xeon 6975P-C).", "r²SCAN+rVV10 relaxation of a molecule in our DFT code, with the learned potential PET-MAD choosing the steps, 3 runs (5 to 20 atoms): 21 to 46 s each on 8 vCPUs (AMD EPYC).", "r²SCAN+rVV10 single point of a molecule in our DFT code, with a search for lower electronic states, 3 runs (5 to 20 atoms): 19 to 35 s each on 8 vCPUs (AMD EPYC, AMD EPYC 9755).", "r²SCAN+rVV10 search for saddles and their ends in our DFT code, with the learned potential PET-MAD choosing the steps (188 atoms): 1,650 s on 16 vCPUs (AMD EPYC).", "search for the lowest product with the learned potential PET-MAD and D3(BJ) (188 atoms): 1,076 s on 16 vCPUs (AMD EPYC).", "rev-vdW-DF2 single point in our DFT code, with a search for lower electronic states, 2 runs (168 to 183 atoms): 41 to 64 s each on 16 vCPUs (AMD EPYC).", "RPBE single point in our DFT code, with a search for lower electronic states, 2 runs (168 to 183 atoms): 46 to 73 s each on 16 vCPUs (AMD EPYC 9755, Intel Xeon 6975P-C).", "HSE06-D3(BJ) single point in our DFT code, with a search for lower electronic states, 2 runs (168 to 183 atoms): 20 to 22 s each on one H100.", "ωB97M-V single point in our DFT code, with a search for lower electronic states, 2 runs (168 to 183 atoms): 34 to 41 s each on one H100.", "rev-vdW-DF2 single point of a molecule in our DFT code, with a search for lower electronic states, 2 runs (5 to 20 atoms): 13 to 29 s each on 8 vCPUs (AMD EPYC, AMD EPYC 9755).", "RPBE single point of a molecule in our DFT code, with a search for lower electronic states, 2 runs (5 to 20 atoms): 9 to 18 s each on 8 vCPUs (AMD EPYC, AMD EPYC 9755).", "HSE06-D3(BJ) single point of a molecule in our DFT code, with a search for lower electronic states (20 atoms): 15 s on one H200.", "ωB97M-V single point of a molecule in our DFT code, with a search for lower electronic states (20 atoms): 18 s on one H200.", "HSE06-D3(BJ) single point of a molecule in our DFT code, with a search for lower electronic states (5 atoms): 14 s on 8 vCPUs (AMD EPYC 9755).", "ωB97M-V single point of a molecule in our DFT code, with a search for lower electronic states (5 atoms): 49 s on 8 vCPUs (AMD EPYC 9755).", "rev-vdW-DF2 single points on 5 structures in our DFT code, with a search for lower electronic states (188 atoms): 786 s on 16 vCPUs (Intel Xeon Platinum 8259CL).", "RPBE single points on 5 structures in our DFT code, with a search for lower electronic states (188 atoms): 303 s on 16 vCPUs (Intel Xeon).", "HSE06-D3(BJ) single points on 5 structures in our DFT code, with a search for lower electronic states (188 atoms): 77 s on one H100.", "ωB97M-V single points on 5 structures in our DFT code, with a search for lower electronic states (188 atoms): 180 s on one H100.", "r²SCAN+rVV10 force constants by finite differences in our DFT code, 6 runs (168 to 188 atoms): 639 to 2,761 s each on 16 vCPUs (AMD EPYC, Intel Xeon).", "r²SCAN+rVV10 force constants by finite differences in our DFT code, 2 runs (5 to 20 atoms): 80 to 292 s each on 8 vCPUs (AMD EPYC, AMD EPYC 9755)."]}